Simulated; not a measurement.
{"formula": "TiCuAuGa", "space_group": "F-43m", "property": "Mössbauer parameters", "of": {"nucleus": "197Au"}, "method": {"name": "r²SCAN", "program": "dft", "known_error": "In our tests on ten salts, and no alloy, its splittings missed the measured ones by 0.4 mm/s on average, and by as much where they were small."}, "notes": ["The parameters are for atoms at rest. They are calculated with harder PAW data than usual. Velocities are for the γ ray of 77.3 keV.", "The line was fitted to shifts from −1.47 to +2.45 mm/s, so one outside that range may be further off.", "The values leave out spin–orbit coupling."], "structure": {"cell": {"a": 6.218}, "sites": [["Ti", "4a", 0, 0, 0], ["Cu", "4b", 0.5, 0.5, 0.5], ["Au", "4c", 0.25, 0.25, 0.25], ["Ga", "4d", 0.75, 0.75, 0.75]], "relaxed_in": "r²SCAN", "starting_structure": "a calculated one from the Open Quantum Materials Database"}, "values": {"sites": {"Au": {"isomer_shift_mm_per_s": null, "quadrupole_splitting_mm_per_s": 0}}}, "ground_state": {"method": "r²SCAN", "program": "dft", "energy_above_hull_meV_per_atom": 107, "magnetic_order": "none"}, "notes_on_the_results": {"notes": ["At Au the isomer shift comes out as +4.27 mm/s.", "By Löwdin's projections, Au's d orbitals hold 9.55 electrons. These counts move charge from anions to cations, so they compare only between sites with like neighbours, and to about 0.03 electron.", "The isomer shift is against a source in Pt, from the density at the nucleus by a straight line that is fitted to the measured shifts of 12 sites. It misses those by nearly a fifth of their range, so the shift isn't given as a value."]}, "run_times": {"this_property": ["r²SCAN single point with electric field gradients, 2 runs (4 atoms, 800 eV cutoff): 39 s (19×19×19 k-mesh) and 85 s (26×26×26 k-mesh) on 4 vCPUs (Intel Xeon).", "r²SCAN single point (4 atoms, 15×15×15 k-mesh): 11 s on 4 vCPUs (AMD EPYC).", "Together these used 9.0 vCPU-minutes."]}}